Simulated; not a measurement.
{"series": "O K edges: perfect cells of amorphous InGaZnO₄ (cooled at 270 K/ps)", "what_changes": "the cell, or the atom", "about": "These values are gathered from the members' own records, and the series may have further members that aren't given here. A pair of members is compared in the methods that have both. The methods disagree on it if two put it in opposite orders, each by more than any stated margin, and it's otherwise too close to tell if one is within that margin. Signs are counted likewise. A percentage is null where the mean size is within the margin. Agreement between methods doesn't show that they're right.", "quantities": [{"quantity": "the edge of an O drawn at random, in eV", "methods_and_checks": ["Plane-wave PAW DFT in VASP 6.6.1, with the potentials In_d, Ga_d_GW, Zn, O and H, at 450 eV, in a periodic amorphous cell of about 72 metal atoms, made self-consistent at the one k-point (¼, ¼, ¼). Each run begins with a rough one in PBEsol, which in a charged cell gives a BRMIX warning, as it starts from neutral atoms. Every run is a single point at a structure that r²SCAN relaxed in our DFT code, in a cell that a learned potential had quenched. The O K edge is the absorption of X-rays by one O's 1s electron, in the dipole approximation, as the mean of three polarisations. The cell is made self-consistent, without spin, with a whole 1s electron or half of one taken from that O and from the cell, in the meta-GGA r²SCAN or LAK. With that density held, the empty levels are found at four special k-points. A line's energy is its level, plus the cost in total energy of the whole hole in the same functional, plus one constant for each method, which puts crystalline ZnO's highest peak at 537.6 eV, the median of seven published spectra, which span 1.1 eV. Lines are Gaussians, 1 eV wide at half height, and there are no vibrations or excitations of a second electron. Everything is for 528 to 548 eV. The edge is where the cross-section first reaches 0.25 Mb, the mean energy is weighted by it, and a peak is a maximum that stands out by 3% of the highest. An initial-state shift is the depth of r²SCAN's 1s level with no hole, less the mean in the perfect cell. The O were drawn at random. In, Ga and Zn count as bonded to O within 2.65, 2.35 and 2.5 Å, and to H within 2.45, 2.2 and 2.25, and H to O within 1.3. At three sites in r²SCAN with a whole hole, a 3×3×3 mesh in place of the four k-points changed the cross-section by 1% on average, and moved the edge and peaks by at most 0.1 eV, though a faint peak can come or go. No larger cell was tried, and no second code has repeated a spectrum. Six measured peaks of crystalline β-Ga₂O₃, In₂O₃ and Mg(OH)₂ were compared with our nearest ones. On the scale that we had fixed beforehand, from the highest peaks of ZnO and MgO, r²SCAN's with a whole hole were 1.0 eV off on average, or 30% of the peaks' spacing, which misses our bar of 15%. That matched different peaks of MgO, so after seeing the spectra we set the scale here on ZnO alone. On it the miss is 0.5 eV (15%) with a whole hole in either functional, which is no fresh test. Half a hole does as well on the oxides, but gives no separate first peak in the hydroxide. The heights weren't checked, and we found no measured spectrum of a film like these or of a defect."], "members": [{"member": "cell 1, O 109 (InGaZn)", "r²SCAN, whole hole": 532.2, "r²SCAN, half a hole": 532.27, "LAK, whole hole": 532.15}, {"member": "cell 1, O 110 (In2Ga)", "r²SCAN, whole hole": 531.71, "r²SCAN, half a hole": 531.61, "LAK, whole hole": 531.62}, {"member": "cell 1, O 112 (InGa2)", "r²SCAN, whole hole": 532.59, "r²SCAN, half a hole": 532.51, "LAK, whole hole": 532.5}, {"member": "cell 1, O 134 (In3Ga)", "r²SCAN, whole hole": 531.86, "r²SCAN, half a hole": 531.8, "LAK, whole hole": 531.83}, {"member": "cell 1, O 146 (InGaZn2)", "r²SCAN, whole hole": 532.22, "r²SCAN, half a hole": 532.11, "LAK, whole hole": 532.16}, {"member": "cell 1, O 149 (InGaZn2)", "r²SCAN, whole hole": 532.38, "r²SCAN, half a hole": 532.26, "LAK, whole hole": 532.3}, {"member": "cell 1, O 155 (InGaZn)", "r²SCAN, whole hole": 531.75, "r²SCAN, half a hole": 531.63, "LAK, whole hole": 531.66}, {"member": "cell 1, O 94 (In2Ga)", "r²SCAN, whole hole": 531.76, "r²SCAN, half a hole": 531.74, "LAK, whole hole": 531.65}, {"member": "cell 2, O 109 (InGaZn)", "r²SCAN, whole hole": 531.87, "r²SCAN, half a hole": 531.82, "LAK, whole hole": 531.74}, {"member": "cell 2, O 116 (InGaZn)", "r²SCAN, whole hole": 531.93, "r²SCAN, half a hole": 531.93, "LAK, whole hole": 531.92}, {"member": "cell 2, O 143 (InZn2)", "r²SCAN, whole hole": 531.33, "r²SCAN, half a hole": 531.15, "LAK, whole hole": 531.28}, {"member": "cell 2, O 146 (InGaZn2)", "r²SCAN, whole hole": 532.23, "r²SCAN, half a hole": 532.14, "LAK, whole hole": 532.12}, {"member": "cell 2, O 155 (InGa2)", "r²SCAN, whole hole": 532.46, "r²SCAN, half a hole": 532.51, "LAK, whole hole": 532.44}, {"member": "cell 2, O 82 (In2Ga)", "r²SCAN, whole hole": 531.82, "r²SCAN, half a hole": 531.64, "LAK, whole hole": 531.82}, {"member": "cell 2, O 88 (In2Zn)", "r²SCAN, whole hole": 531.09, "r²SCAN, half a hole": 530.95, "LAK, whole hole": 530.98}, {"member": "cell 2, O 91 (InGaZn)", "r²SCAN, whole hole": 532.32, "r²SCAN, half a hole": 532.25, "LAK, whole hole": 532.24}, {"member": "cell 3, O 107 (InGa2)", "r²SCAN, whole hole": 532.11, "r²SCAN, half a hole": 532.13, "LAK, whole hole": 532.04}, {"member": "cell 3, O 110 (In2Ga)", "r²SCAN, whole hole": 531.44, "r²SCAN, half a hole": 531.32, "LAK, whole hole": 531.35}, {"member": "cell 3, O 111 (InZn3)", "r²SCAN, whole hole": 532.2, "r²SCAN, half a hole": 532.08, "LAK, whole hole": 532.11}, {"member": "cell 3, O 147 (InZn2)", "r²SCAN, whole hole": 531.53, "r²SCAN, half a hole": 531.47, "LAK, whole hole": 531.38}, {"member": "cell 3, O 161 (Ga3)", "r²SCAN, whole hole": 532.78, "r²SCAN, half a hole": 532.93, "LAK, whole hole": 532.7}, {"member": "cell 3, O 165 (In2Ga2)", "r²SCAN, whole hole": 532.37, "r²SCAN, half a hole": 532.33, "LAK, whole hole": 532.34}, {"member": "cell 3, O 80 (InZn2)", "r²SCAN, whole hole": 531.3, "r²SCAN, half a hole": 531.18, "LAK, whole hole": 531.21}, {"member": "cell 3, O 94 (In4)", "r²SCAN, whole hole": 531.31, "r²SCAN, half a hole": 531.18, "LAK, whole hole": 531.3}, {"member": "cell 4, O 114 (InZn3)", "r²SCAN, whole hole": 532.04, "r²SCAN, half a hole": 531.95, "LAK, whole hole": 531.89}, {"member": "cell 4, O 154 (In2GaZn)", "r²SCAN, whole hole": 532.22, "r²SCAN, half a hole": 532.08, "LAK, whole hole": 532.19}, {"member": "cell 4, O 72 (InZn3)", "r²SCAN, whole hole": 531.72, "r²SCAN, half a hole": 531.49, "LAK, whole hole": 531.59}, {"member": "cell 4, O 78 (Ga2Zn)", "r²SCAN, whole hole": 532.58, "r²SCAN, half a hole": 532.85, "LAK, whole hole": 532.55}, {"member": "cell 4, O 84 (InGa2Zn)", "r²SCAN, whole hole": 532.32, "r²SCAN, half a hole": 532.22, "LAK, whole hole": 532.27}, {"member": "cell 4, O 86 (In2Zn)", "r²SCAN, whole hole": 530.68, "r²SCAN, half a hole": 530.56, "LAK, whole hole": 530.57}, {"member": "cell 4, O 87 (In2Ga)", "r²SCAN, whole hole": 531.65, "r²SCAN, half a hole": 531.54, "LAK, whole hole": 531.58}, {"member": "cell 4, O 89 (In3Zn)", "r²SCAN, whole hole": 531.75, "r²SCAN, half a hole": 531.61, "LAK, whole hole": 531.67}, {"member": "cell 5, O 102 (Ga2Zn)", "r²SCAN, whole hole": 532.21, "r²SCAN, half a hole": 532.29, "LAK, whole hole": 532.18}, {"member": "cell 5, O 137 (InGaZn2)", "r²SCAN, whole hole": 532.53, "r²SCAN, half a hole": 532.52, "LAK, whole hole": 532.47}, {"member": "cell 5, O 148 (In3Zn)", "r²SCAN, whole hole": 531.8, "r²SCAN, half a hole": 531.63, "LAK, whole hole": 531.7}, {"member": "cell 5, O 160 (InGaZn2)", "r²SCAN, whole hole": 531.88, "r²SCAN, half a hole": 531.72, "LAK, whole hole": 531.79}, {"member": "cell 5, O 164 (In2Zn2)", "r²SCAN, whole hole": 531.9, "r²SCAN, half a hole": 531.89, "LAK, whole hole": 531.83}, {"member": "cell 5, O 74 (In2Ga)", "r²SCAN, whole hole": 531.92, "r²SCAN, half a hole": 531.8, "LAK, whole hole": 531.89}, {"member": "cell 5, O 77 (InGaZn2)", "r²SCAN, whole hole": 532.55, "r²SCAN, half a hole": 532.67, "LAK, whole hole": 532.48}, {"member": "cell 5, O 95 (Ga3)", "r²SCAN, whole hole": 532.25, "r²SCAN, half a hole": 532.41, "LAK, whole hole": 532.18}, {"member": "cell 6, O 101 (Ga3)", "r²SCAN, whole hole": 532.71, "r²SCAN, half a hole": 532.88, "LAK, whole hole": 532.67}, {"member": "cell 6, O 109 (In3Zn)", "r²SCAN, whole hole": 531.53, "r²SCAN, half a hole": 531.45, "LAK, whole hole": 531.49}, {"member": "cell 6, O 132 (InGa2)", "r²SCAN, whole hole": 532.56, "r²SCAN, half a hole": 532.53, "LAK, whole hole": 532.52}, {"member": "cell 6, O 166 (InZn3)", "r²SCAN, whole hole": 531.7, "r²SCAN, half a hole": 531.48, "LAK, whole hole": 531.6}, {"member": "cell 6, O 75 (In3Zn)", "r²SCAN, whole hole": 532.02, "r²SCAN, half a hole": 531.94, "LAK, whole hole": 531.97}, {"member": "cell 6, O 86 (InGa2)", "r²SCAN, whole hole": 532.45, "r²SCAN, half a hole": 532.43, "LAK, whole hole": 532.41}, {"member": "cell 6, O 87 (In2Ga)", "r²SCAN, whole hole": 532.25, "r²SCAN, half a hole": 532.19, "LAK, whole hole": 532.24}, {"member": "cell 6, O 96 (Zn4)", "r²SCAN, whole hole": 532.07, "r²SCAN, half a hole": 532.14, "LAK, whole hole": 531.84}, {"member": "cell 7, O 104 (InGaZn)", "r²SCAN, whole hole": 531.71, "r²SCAN, half a hole": 531.56, "LAK, whole hole": 531.7}, {"member": "cell 7, O 105 (Ga3)", "r²SCAN, whole hole": 532.52, "r²SCAN, half a hole": 532.92, "LAK, whole hole": 532.44}, {"member": "cell 7, O 137 (In2Zn2)", "r²SCAN, whole hole": 532.06, "r²SCAN, half a hole": 531.84, "LAK, whole hole": 532.03}, {"member": "cell 7, O 141 (InGa2Zn)", "r²SCAN, whole hole": 532.55, "r²SCAN, half a hole": 532.45, "LAK, whole hole": 532.41}, {"member": "cell 7, O 151 (InZn3)", "r²SCAN, whole hole": 531.6, "r²SCAN, half a hole": 531.34, "LAK, whole hole": 531.53}, {"member": "cell 7, O 73 (In2Ga2)", "r²SCAN, whole hole": 532.3, "r²SCAN, half a hole": 532.19, "LAK, whole hole": 532.27}, {"member": "cell 7, O 80 (In2GaZn)", "r²SCAN, whole hole": 531.86, "r²SCAN, half a hole": 531.74, "LAK, whole hole": 531.84}, {"member": "cell 7, O 99 (InGaZn2)", "r²SCAN, whole hole": 532.15, "r²SCAN, half a hole": 532.1, "LAK, whole hole": 532.12}, {"member": "cell 8, O 108 (Ga2Zn2)", "r²SCAN, whole hole": 532.6, "r²SCAN, half a hole": 532.57, "LAK, whole hole": 532.51}, {"member": "cell 8, O 120 (In4)", "r²SCAN, whole hole": 531.36, "r²SCAN, half a hole": 531.14, "LAK, whole hole": 531.3}, {"member": "cell 8, O 137 (In2Zn2)", "r²SCAN, whole hole": 531.81, "r²SCAN, half a hole": 531.68, "LAK, whole hole": 531.73}, {"member": "cell 8, O 159 (Ga2Zn)", "r²SCAN, whole hole": 532.5, "r²SCAN, half a hole": 532.37, "LAK, whole hole": 532.46}, {"member": "cell 8, O 78 (In2Ga)", "r²SCAN, whole hole": 531.73, "r²SCAN, half a hole": 531.57, "LAK, whole hole": 531.67}, {"member": "cell 8, O 82 (In3)", "r²SCAN, whole hole": 530.94, "r²SCAN, half a hole": 530.76, "LAK, whole hole": 530.92}, {"member": "cell 8, O 86 (In2GaZn)", "r²SCAN, whole hole": 532.53, "r²SCAN, half a hole": 532.43, "LAK, whole hole": 532.5}, {"member": "cell 8, O 97 (In3Zn)", "r²SCAN, whole hole": 531.91, "r²SCAN, half a hole": 531.72, "LAK, whole hole": 531.87}], "agreement": {"margin": 0.1, "all methods": {"on_each_member's_sign": {"agree": 64, "disagree": 0}, "on_each_pair's_order": {"agree": 1640, "disagree": 5, "too_close_to_tell": 371}}, "r²SCAN, half a hole against r²SCAN, whole hole": {"on_each_member's_sign": {"agree": 64, "disagree": 0}, "on_each_pair's_order": {"agree": 1677, "disagree": 1, "too_close_to_tell": 338}, "mean_difference": -0.0686, "mean_absolute_difference_as_percent_of_the_mean_size": 0.0, "mean_absolute_difference_in_changes_between_members_as_percent_of_their_mean_size": 24.3}, "LAK, whole hole against r²SCAN, whole hole": {"on_each_member's_sign": {"agree": 64, "disagree": 0}, "on_each_pair's_order": {"agree": 1700, "disagree": 0, "too_close_to_tell": 316}, "mean_difference": -0.0667, "mean_absolute_difference_as_percent_of_the_mean_size": 0.0, "mean_absolute_difference_in_changes_between_members_as_percent_of_their_mean_size": 9.0}}}, {"quantity": "the mean energy of an O drawn at random, in eV", "methods_and_checks": ["Plane-wave PAW DFT in VASP 6.6.1, with the potentials In_d, Ga_d_GW, Zn, O and H, at 450 eV, in a periodic amorphous cell of about 72 metal atoms, made self-consistent at the one k-point (¼, ¼, ¼). Each run begins with a rough one in PBEsol, which in a charged cell gives a BRMIX warning, as it starts from neutral atoms. Every run is a single point at a structure that r²SCAN relaxed in our DFT code, in a cell that a learned potential had quenched. The O K edge is the absorption of X-rays by one O's 1s electron, in the dipole approximation, as the mean of three polarisations. The cell is made self-consistent, without spin, with a whole 1s electron or half of one taken from that O and from the cell, in the meta-GGA r²SCAN or LAK. With that density held, the empty levels are found at four special k-points. A line's energy is its level, plus the cost in total energy of the whole hole in the same functional, plus one constant for each method, which puts crystalline ZnO's highest peak at 537.6 eV, the median of seven published spectra, which span 1.1 eV. Lines are Gaussians, 1 eV wide at half height, and there are no vibrations or excitations of a second electron. Everything is for 528 to 548 eV. The edge is where the cross-section first reaches 0.25 Mb, the mean energy is weighted by it, and a peak is a maximum that stands out by 3% of the highest. An initial-state shift is the depth of r²SCAN's 1s level with no hole, less the mean in the perfect cell. The O were drawn at random. In, Ga and Zn count as bonded to O within 2.65, 2.35 and 2.5 Å, and to H within 2.45, 2.2 and 2.25, and H to O within 1.3. At three sites in r²SCAN with a whole hole, a 3×3×3 mesh in place of the four k-points changed the cross-section by 1% on average, and moved the edge and peaks by at most 0.1 eV, though a faint peak can come or go. No larger cell was tried, and no second code has repeated a spectrum. Six measured peaks of crystalline β-Ga₂O₃, In₂O₃ and Mg(OH)₂ were compared with our nearest ones. On the scale that we had fixed beforehand, from the highest peaks of ZnO and MgO, r²SCAN's with a whole hole were 1.0 eV off on average, or 30% of the peaks' spacing, which misses our bar of 15%. That matched different peaks of MgO, so after seeing the spectra we set the scale here on ZnO alone. On it the miss is 0.5 eV (15%) with a whole hole in either functional, which is no fresh test. Half a hole does as well on the oxides, but gives no separate first peak in the hydroxide. The heights weren't checked, and we found no measured spectrum of a film like these or of a defect."], "members": [{"member": "cell 1, O 109 (InGaZn)", "r²SCAN, whole hole": 538.28, "r²SCAN, half a hole": 538.59, "LAK, whole hole": 538.23}, {"member": "cell 1, O 110 (In2Ga)", "r²SCAN, whole hole": 538.27, "r²SCAN, half a hole": 538.58, "LAK, whole hole": 538.21}, {"member": "cell 1, O 112 (InGa2)", "r²SCAN, whole hole": 538.27, "r²SCAN, half a hole": 538.66, "LAK, whole hole": 538.22}, {"member": "cell 1, O 134 (In3Ga)", "r²SCAN, whole hole": 538.5, "r²SCAN, half a hole": 538.66, "LAK, whole hole": 538.46}, {"member": "cell 1, O 146 (InGaZn2)", "r²SCAN, whole hole": 538.61, "r²SCAN, half a hole": 538.92, "LAK, whole hole": 538.56}, {"member": "cell 1, O 149 (InGaZn2)", "r²SCAN, whole hole": 538.56, "r²SCAN, half a hole": 538.82, "LAK, whole hole": 538.54}, {"member": "cell 1, O 155 (InGaZn)", "r²SCAN, whole hole": 538.6, "r²SCAN, half a hole": 538.91, "LAK, whole hole": 538.57}, {"member": "cell 1, O 94 (In2Ga)", "r²SCAN, whole hole": 538.53, "r²SCAN, half a hole": 538.74, "LAK, whole hole": 538.47}, {"member": "cell 2, O 109 (InGaZn)", "r²SCAN, whole hole": 538.68, "r²SCAN, half a hole": 538.99, "LAK, whole hole": 538.6}, {"member": "cell 2, O 116 (InGaZn)", "r²SCAN, whole hole": 538.67, "r²SCAN, half a hole": 539.03, "LAK, whole hole": 538.63}, {"member": "cell 2, O 143 (InZn2)", "r²SCAN, whole hole": 538.5, "r²SCAN, half a hole": 538.62, "LAK, whole hole": 538.49}, {"member": "cell 2, O 146 (InGaZn2)", "r²SCAN, whole hole": 538.78, "r²SCAN, half a hole": 539.09, "LAK, whole hole": 538.74}, {"member": "cell 2, O 155 (InGa2)", "r²SCAN, whole hole": 538.37, "r²SCAN, half a hole": 538.78, "LAK, whole hole": 538.35}, {"member": "cell 2, O 82 (In2Ga)", "r²SCAN, whole hole": 538.34, "r²SCAN, half a hole": 538.61, "LAK, whole hole": 538.31}, {"member": "cell 2, O 88 (In2Zn)", "r²SCAN, whole hole": 538.65, "r²SCAN, half a hole": 538.79, "LAK, whole hole": 538.58}, {"member": "cell 2, O 91 (InGaZn)", "r²SCAN, whole hole": 538.42, "r²SCAN, half a hole": 538.7, "LAK, whole hole": 538.37}, {"member": "cell 3, O 107 (InGa2)", "r²SCAN, whole hole": 538.73, "r²SCAN, half a hole": 539.1, "LAK, whole hole": 538.68}, {"member": "cell 3, O 110 (In2Ga)", "r²SCAN, whole hole": 538.25, "r²SCAN, half a hole": 538.46, "LAK, whole hole": 538.19}, {"member": "cell 3, O 111 (InZn3)", "r²SCAN, whole hole": 538.4, "r²SCAN, half a hole": 538.66, "LAK, whole hole": 538.33}, {"member": "cell 3, O 147 (InZn2)", "r²SCAN, whole hole": 538.47, "r²SCAN, half a hole": 538.75, "LAK, whole hole": 538.38}, {"member": "cell 3, O 161 (Ga3)", "r²SCAN, whole hole": 538.63, "r²SCAN, half a hole": 539.09, "LAK, whole hole": 538.58}, {"member": "cell 3, O 165 (In2Ga2)", "r²SCAN, whole hole": 538.41, "r²SCAN, half a hole": 538.74, "LAK, whole hole": 538.41}, {"member": "cell 3, O 80 (InZn2)", "r²SCAN, whole hole": 538.58, "r²SCAN, half a hole": 538.85, "LAK, whole hole": 538.48}, {"member": "cell 3, O 94 (In4)", "r²SCAN, whole hole": 537.9, "r²SCAN, half a hole": 537.98, "LAK, whole hole": 537.9}, {"member": "cell 4, O 114 (InZn3)", "r²SCAN, whole hole": 538.52, "r²SCAN, half a hole": 538.74, "LAK, whole hole": 538.45}, {"member": "cell 4, O 154 (In2GaZn)", "r²SCAN, whole hole": 538.42, "r²SCAN, half a hole": 538.68, "LAK, whole hole": 538.39}, {"member": "cell 4, O 72 (InZn3)", "r²SCAN, whole hole": 538.68, "r²SCAN, half a hole": 538.95, "LAK, whole hole": 538.66}, {"member": "cell 4, O 78 (Ga2Zn)", "r²SCAN, whole hole": 538.47, "r²SCAN, half a hole": 538.89, "LAK, whole hole": 538.44}, {"member": "cell 4, O 84 (InGa2Zn)", "r²SCAN, whole hole": 538.82, "r²SCAN, half a hole": 539.18, "LAK, whole hole": 538.8}, {"member": "cell 4, O 86 (In2Zn)", "r²SCAN, whole hole": 538.02, "r²SCAN, half a hole": 538.07, "LAK, whole hole": 537.95}, {"member": "cell 4, O 87 (In2Ga)", "r²SCAN, whole hole": 538.54, "r²SCAN, half a hole": 538.81, "LAK, whole hole": 538.51}, {"member": "cell 4, O 89 (In3Zn)", "r²SCAN, whole hole": 538.06, "r²SCAN, half a hole": 538.22, "LAK, whole hole": 538.01}, {"member": "cell 5, O 102 (Ga2Zn)", "r²SCAN, whole hole": 538.96, "r²SCAN, half a hole": 539.34, "LAK, whole hole": 538.95}, {"member": "cell 5, O 137 (InGaZn2)", "r²SCAN, whole hole": 538.27, "r²SCAN, half a hole": 538.59, "LAK, whole hole": 538.22}, {"member": "cell 5, O 148 (In3Zn)", "r²SCAN, whole hole": 538.32, "r²SCAN, half a hole": 538.47, "LAK, whole hole": 538.29}, {"member": "cell 5, O 160 (InGaZn2)", "r²SCAN, whole hole": 538.7, "r²SCAN, half a hole": 538.96, "LAK, whole hole": 538.69}, {"member": "cell 5, O 164 (In2Zn2)", "r²SCAN, whole hole": 538.4, "r²SCAN, half a hole": 538.61, "LAK, whole hole": 538.34}, {"member": "cell 5, O 74 (In2Ga)", "r²SCAN, whole hole": 538.6, "r²SCAN, half a hole": 538.86, "LAK, whole hole": 538.59}, {"member": "cell 5, O 77 (InGaZn2)", "r²SCAN, whole hole": 538.37, "r²SCAN, half a hole": 538.68, "LAK, whole hole": 538.31}, {"member": "cell 5, O 95 (Ga3)", "r²SCAN, whole hole": 538.78, "r²SCAN, half a hole": 539.11, "LAK, whole hole": 538.78}, {"member": "cell 6, O 101 (Ga3)", "r²SCAN, whole hole": 538.67, "r²SCAN, half a hole": 539.16, "LAK, whole hole": 538.66}, {"member": "cell 6, O 109 (In3Zn)", "r²SCAN, whole hole": 538.29, "r²SCAN, half a hole": 538.45, "LAK, whole hole": 538.29}, {"member": "cell 6, O 132 (InGa2)", "r²SCAN, whole hole": 538.6, "r²SCAN, half a hole": 539.03, "LAK, whole hole": 538.6}, {"member": "cell 6, O 166 (InZn3)", "r²SCAN, whole hole": 538.22, "r²SCAN, half a hole": 538.4, "LAK, whole hole": 538.14}, {"member": "cell 6, O 75 (In3Zn)", "r²SCAN, whole hole": 538.31, "r²SCAN, half a hole": 538.51, "LAK, whole hole": 538.29}, {"member": "cell 6, O 86 (InGa2)", "r²SCAN, whole hole": 538.85, "r²SCAN, half a hole": 539.14, "LAK, whole hole": 538.78}, {"member": "cell 6, O 87 (In2Ga)", "r²SCAN, whole hole": 538.42, "r²SCAN, half a hole": 538.76, "LAK, whole hole": 538.43}, {"member": "cell 6, O 96 (Zn4)", "r²SCAN, whole hole": 538.89, "r²SCAN, half a hole": 539.22, "LAK, whole hole": 538.82}, {"member": "cell 7, O 104 (InGaZn)", "r²SCAN, whole hole": 538.45, "r²SCAN, half a hole": 538.7, "LAK, whole hole": 538.44}, {"member": "cell 7, O 105 (Ga3)", "r²SCAN, whole hole": 538.85, "r²SCAN, half a hole": 539.3, "LAK, whole hole": 538.8}, {"member": "cell 7, O 137 (In2Zn2)", "r²SCAN, whole hole": 538.43, "r²SCAN, half a hole": 538.68, "LAK, whole hole": 538.4}, {"member": "cell 7, O 141 (InGa2Zn)", "r²SCAN, whole hole": 538.6, "r²SCAN, half a hole": 539.02, "LAK, whole hole": 538.59}, {"member": "cell 7, O 151 (InZn3)", "r²SCAN, whole hole": 538.83, "r²SCAN, half a hole": 539.12, "LAK, whole hole": 538.8}, {"member": "cell 7, O 73 (In2Ga2)", "r²SCAN, whole hole": 538.91, "r²SCAN, half a hole": 539.14, "LAK, whole hole": 538.9}, {"member": "cell 7, O 80 (In2GaZn)", "r²SCAN, whole hole": 538.42, "r²SCAN, half a hole": 538.7, "LAK, whole hole": 538.42}, {"member": "cell 7, O 99 (InGaZn2)", "r²SCAN, whole hole": 538.71, "r²SCAN, half a hole": 539.02, "LAK, whole hole": 538.68}, {"member": "cell 8, O 108 (Ga2Zn2)", "r²SCAN, whole hole": 538.96, "r²SCAN, half a hole": 539.33, "LAK, whole hole": 538.92}, {"member": "cell 8, O 120 (In4)", "r²SCAN, whole hole": 538.07, "r²SCAN, half a hole": 538.14, "LAK, whole hole": 538.06}, {"member": "cell 8, O 137 (In2Zn2)", "r²SCAN, whole hole": 538.21, "r²SCAN, half a hole": 538.3, "LAK, whole hole": 538.16}, {"member": "cell 8, O 159 (Ga2Zn)", "r²SCAN, whole hole": 538.42, "r²SCAN, half a hole": 538.83, "LAK, whole hole": 538.41}, {"member": "cell 8, O 78 (In2Ga)", "r²SCAN, whole hole": 538.53, "r²SCAN, half a hole": 538.75, "LAK, whole hole": 538.49}, {"member": "cell 8, O 82 (In3)", "r²SCAN, whole hole": 538.28, "r²SCAN, half a hole": 538.28, "LAK, whole hole": 538.25}, {"member": "cell 8, O 86 (In2GaZn)", "r²SCAN, whole hole": 538.17, "r²SCAN, half a hole": 538.47, "LAK, whole hole": 538.16}, {"member": "cell 8, O 97 (In3Zn)", "r²SCAN, whole hole": 538.02, "r²SCAN, half a hole": 538.16, "LAK, whole hole": 537.98}], "agreement": {"margin": 0.1, "all methods": {"on_each_member's_sign": {"agree": 64, "disagree": 0}, "on_each_pair's_order": {"agree": 1390, "disagree": 6, "too_close_to_tell": 620}}, "r²SCAN, half a hole against r²SCAN, whole hole": {"on_each_member's_sign": {"agree": 64, "disagree": 0}, "on_each_pair's_order": {"agree": 1426, "disagree": 3, "too_close_to_tell": 587}, "mean_difference": 0.273, "mean_absolute_difference_as_percent_of_the_mean_size": 0.1, "mean_absolute_difference_in_changes_between_members_as_percent_of_their_mean_size": 42.3}, "LAK, whole hole against r²SCAN, whole hole": {"on_each_member's_sign": {"agree": 64, "disagree": 0}, "on_each_pair's_order": {"agree": 1498, "disagree": 0, "too_close_to_tell": 518}, "mean_difference": -0.0361, "mean_absolute_difference_as_percent_of_the_mean_size": 0.0, "mean_absolute_difference_in_changes_between_members_as_percent_of_their_mean_size": 10.6}}}]}